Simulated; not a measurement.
{"formula": "Ba2AuSn", "space_group": "P2_1/m", "property": "Mössbauer parameters", "of": {"nucleus": "197Au"}, "method": {"name": "r²SCAN", "program": "dft", "known_error": "Those of linear gold(I) were 11 to 38% too small, and those of square-planar gold(III) up to 1.9 mm/s off, most of all where the measured one is near zero."}, "notes": ["Spin–orbit coupling is left out, which can move the gradients at and beside Au and Sn. In our tests it moved some heavy elements' by next to nothing, and Bi's in Bi₂Se₃ by over half.", "The line was fitted to shifts from −1.47 to +2.45 mm/s, so one outside that range may be further off."], "structure": {"cell": {"a": 6.647, "b": 4.956, "c": 9.576, "beta": 109.25}, "sites": [["Ba", "2e", 0.1989, 0.25, 0.4235], ["Ba", "2e", 0.7205, 0.25, 0.9369], ["Au", "2e", 0.176, 0.25, 0.7811], ["Sn", "2e", 0.6378, 0.25, 0.2829]], "relaxed_in": "r²SCAN", "starting_structure": "a calculated one from the Alexandria database"}, "values": {"sites": {"Au": {"isomer_shift_mm_per_s": null, "quadrupole_splitting_mm_per_s": 4.4, "Vzz_1e21_V_per_m2": 37.9, "asymmetry": 0.77, "Vzz_axis": "at 89° to its shortest bond (to Sn)"}}}, "ground_state": {"method": "r²SCAN", "program": "dft", "energy_above_hull_meV_per_atom": 73, "magnetic_order": "none"}, "notes_on_the_results": {"notes": ["The parameters are for atoms at rest. Velocities are for the γ ray of 77.3 keV. The splitting has the sign of eQVzz, for the ground level's tabulated quadrupole moment Q of +547 mb (Stone, IAEA, INDC(NDS)-0833, 2021).", "At Au the isomer shift comes out as +5.17 mm/s.", "By Löwdin's projections in the DFT code, Au's d orbitals hold 9.69 electrons, and dxy + dx²−y² − (dxz + dyz)/2 − dz² is −0.03, with z along the axis of Vzz. These counts move charge from anions to cations, so they compare only between sites with like neighbours, and to about 0.03 electron. A positive imbalance makes Vzz more positive, but uneven p orbitals, which aren't counted, often outweigh it.", "The isomer shift is against a source in Pt, from the density at the nucleus by a straight line that is fitted to the measured shifts of 12 sites. It misses those by nearly a fifth of their range, so the shift isn't given as a value."]}, "run_times": {"this_property": ["r²SCAN single point with electric field gradients (8 atoms, 1,296 k-points): 34 s on 16 vCPUs (Intel Xeon).", "r²SCAN single point with electric field gradients on a coarser k-mesh as a check (8 atoms, 630 k-points): 1.8 min on 4 vCPUs (Intel Xeon).", "r²SCAN single point (8 atoms, 288 k-points): 29 s on 16 vCPUs (Intel Xeon).", "Together these used 24 vCPU-minutes."]}}